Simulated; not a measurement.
{"property": "capture of carriers at a defect's level", "host": "β-Ga₂O₃", "formula": "Ga2O3", "space_group": "C2/m", "defect": "Li on a site of Ga next to S on a site of O", "symbol": "Li_Ga–S_O", "level": "(+3/+2)", "lies_on": "site 2 of Ga's 2 kinds (6 O at a mean 2.00 Å in the crystal) and site 2 of O's 3 kinds (4 Ga at a mean 2.01 Å in the crystal)", "series": ["Capture at the levels of Li_Ga–S_O in β-Ga₂O₃", "Capture at the (+3/+2) level of Li_Ga in β-Ga₂O₃, alone and with a neighbouring defect", "Capture at the (+3/+2) level of S_O in β-Ga₂O₃, alone and with a neighbouring defect"], "method": "Every value is calculated by DFT, and not measured, in our plane-wave PAW DFT code. Each is under its method's name: the screened hybrid HSE06; DD-r²SCAN, which is r²SCAN with a share of 1/ε∞ = 0.265 of unscreened exact exchange; the middle-range hybrid HISS; or plain r²SCAN, whose gap is too narrow. The cell has 170 sites, on r²SCAN's lattice, with one mean-value k-point and smooth cutoffs centred on 510 eV (HSE06 and HISS) and 540 eV (DD-r²SCAN and r²SCAN). Each charge's start came from a search of many sites, shapes and spins in r²SCAN and HSE06, on an earlier build. HSE06 relaxed those starts. To find two states that a downhill path joins, one charge's structure is then given the other charge and relaxed. Each method relaxed both states at those spins, and followed each along the line through the minima, with closed shells kept unpolarised. Lower electronic states were searched for at both minima's structures, and not at the other points. The points take a looser SCF tolerance than the default, which moved a test's energy by under 0.2 meV. Where the carrier leaves its orbital on the defect, the difference of the two curves is extended as a straight line. Levels have Kumagai and Oba's correction (Phys. Rev. B 89, 195205), and count from that method's own band edges. The ions beyond the cell are added, as a second vibration that a point charge displaces, to the relaxation energies, Huang–Rhys factors, light, barriers and cross-sections. Cross-sections follow Alkauskas, Yan and Van de Walle (Phys. Rev. B 90, 075202), on each method's anharmonic curves. All take HSE06's electron–phonon coupling with the bands within 26 meV of the edge, uncorrected for the cell's charge, and a point charge's Sommerfeld factor at HSE06's harmonic mean mass. That analysis is by our own code. There is no spin–orbit coupling, dispersion term, vibrational entropy or narrowing of the gap by vibrations.", "lab_check": {"result": "This kind missed most of the marks that were set before it was compared with measurements. Only its levels passed. The figures are HSE06's, mostly for Si, Ge and GaN, and no gate oxide or silicon nitride was checked.", "levels": "Passed in HSE06 and DD-r²SCAN, and missed in the other two. 55 of 57 were found, and missed by 0.13 eV on average (10% of the gap), and by up to 0.67. DD-r²SCAN's missed by 0.13, HISS's by 0.18 and r²SCAN's by 0.28. Differences within a host missed by 0.14 eV, which is 90% of their mean size, though those over 0.2 eV had the right sign in 93% of pairs. The only three in oxides (Ga₂O₃ and ZnO) were all about 0.4 eV too shallow (34 to 71% of their depth). HSE06's gaps of GaN and AlN are 8% too narrow, and the other hybrids' 5 to 16% too wide. Oxides' gaps may be further off.", "relaxation_energies": "Missed. 20 were too large by 0.17 eV on average (53% of the measured mean), as an offset and not a factor, and the other hybrids' were larger still. In GaN about 0.07 eV of that comes from how the measured ones are defined. Changes within a host were good to 28%, and those over 0.1 eV had the right sign in 96% of pairs. Ten phonon energies were 37% too low, largely as they leave out the ions beyond the cell.", "light": "Missed. All 16 energies were too low, by 0.45 eV on average (17%; DD-r²SCAN's missed by 12% and HISS's by 11%) and by up to 1.3 in ZnO, though changes over 0.2 eV within a host all had the right sign. Ten widths in GaN were within 11% on average, but their order was unreliable.", "cross_sections": "Missed badly. 30 of 44 got a value. The 16 that release under three times their relaxation energy were off by a median factor of 10, and by up to 10⁵. The other 14 were off by a median factor of about 6,000, and by up to 10¹⁰ or more, nearly all too low, as were all 7 at attractive centres.", "barriers": "Missed. The cross-sections' own had a value for only 11, which missed by 0.02 eV on average, or as much as their size. Of the 16 classical barriers on the curves, 8 were under 0.1 eV, and the rest were 0.12 to 2.3 eV. So a high barrier or a small cross-section here doesn't show that the real capture is slow."}, "known_error": "A random sample, of 69 levels of 25 defects, was repeated in HSE06 in a cell about twice as large, at one k-point. In gaps over 2 eV the levels moved by 0.3% of the gap on average, the relaxation energies by 1.5% of their mean and the barriers by 5% of theirs. In narrower gaps those were 1.3%, 7% and 27%, the last mostly in a few cases. Cross-sections typically moved under twofold, but at worst by over 10⁵ (in Ge). By the later, fuller set of those repeats, about one in nine distances between the minima, and one in seven Huang–Rhys factors, moved by 10% or more. Searching 26 crossings in all coordinates changed their barriers by about 20% of their mean, and lowered 5 by over 0.1 eV. In a small cell, VASP's HSE06 repeated 172 sums of the two relaxation energies to 0.3% of their mean in the wider gaps, and to 0.5% in the narrower. In one more it ended in another electronic state, and was 55% higher. A barrier that rests on an extended curve is rough. Searching 61 defects again, with three times the random moves, found a lower state at 7 of their 183 stable charges (4%).", "definitions": "Q is the mass-weighted distance along the straight line from the higher charge's minimum (x = 0) to the lower's (x = 1). A charge's relaxation energy is its energy at the other's structure above its own minimum. Its phonon energy is from the cell's curvature along Q about that minimum, and its Huang–Rhys factor counts the phonons in its relaxation. A barrier on the curves is the least classical energy at which the two states meet, with the carrier at its band's edge. Tunnelling or a crossing off the line can make a real activation energy far lower, and a repulsive centre's field adds to it. Marcus's is (released − λ)²/4λ, for the mean relaxation energy λ, where the two are within twofold. A capture is inverted if it releases more than the final charge's relaxation energy. Light's energies are vertical ones, between the level and that band's edge. They're given where they lie in the gap and both charges keep the carrier on the defect, and don't show that it glows. A width is at half height, for a Gaussian. It takes one vibration along the line for all those in the cell, and so is narrower than they would give wherever soft and stiff ones both take part. A cross-section is for direct capture by many phonons alone, into one final structure, and is the coefficient over √(3kT/m), with the density-of-states mass. It leaves out capture through excited or hydrogen-like states, other vibrations, Auger capture and light, so a real one can be far larger. The carrier is taken to be in its band, though many oxides trap holes by themselves. A host's atom between the sites, with an empty site beside it, has sometimes just swung aside by about 1 Å, with its bonds whole. A small v is a vacancy.", "notes_with_values_in_HSE06_unless_they_name_another_method": ["In this host HSE06 traps a hole with no defect, about 0.24 eV from its band's edge. So a defect binds one only by as much as its level is deeper than that.", "Some of these results are doubtful; see the notes after them."], "band_gap_eV": {"HSE06": 4.21, "DD-r²SCAN": 5.54, "HISS": 5.39, "r²SCAN": 3.02}, "level_above_valence_band_eV": {"HSE06": 1.77, "DD-r²SCAN": 2.52, "HISS": 2.36, "r²SCAN": 0.92}, "distance_between_the_minima_u½Å": {"HSE06": 7.32, "DD-r²SCAN": 7.16, "HISS": 7.13, "r²SCAN": 7.42}, "longest_move_of_an_atom_Å": {"HSE06": 0.78, "DD-r²SCAN": 0.76, "HISS": 0.76, "r²SCAN": 0.79}, "part_of_each_relaxation_energy_from_ions_beyond_the_cell_eV": 0.3, "states": [{"charge": 3, "net_spin_μB": 1, "structure_in_HSE06": "One Ga lies between the sites, with 4 O at 1.80 to 2.02 Å. One Li lies between the sites, with 4 O at 1.76 to 2.08 Å, 1 S at 2.47 Å and 2 Ga at 2.55 to 2.56 Å. One S lies between the sites, with 2 O at 1.52 Å and 1 Li at 2.47 Å. A 4-fold site of Ga is empty, 1.06 Å from the Ga, 4.35 Å from the Li and 2.21 Å from the S. A 6-fold site of Ga is empty, 4.28 Å from the Ga, 1.24 Å from the Li and 1.24 Å from the S. A 4-fold site of O is empty, 2.91 Å from the Ga, 2.75 Å from the Li and 1.65 Å from the S. Of the host's other atoms, these have drawn apart: O–Ga from 1.94 to 2.56 Å and Ga–O from 1.94 to 2.57 Å.", "relaxation_is_a_rough_one_from_an_extended_curve_in": "r²SCAN", "relaxation_energy_eV": {"HSE06": 1.78, "DD-r²SCAN": 1.92, "HISS": 1.96, "r²SCAN": 1.54}, "phonon_energy_meV": {"HSE06": 28, "DD-r²SCAN": 29, "HISS": 29, "r²SCAN": 27}, "Huang_Rhys_factor": {"HSE06": 57.0, "DD-r²SCAN": 60.0, "HISS": 61.0, "r²SCAN": 50.0}}, {"charge": 2, "net_spin_μB": 0, "structure_in_HSE06": "One Li lies between the sites, with 4 O at 1.77 to 2.13 Å, 1 S at 2.31 Å and 2 Ga at 2.59 Å. One S lies between the sites, with 2 O at 1.58 Å, 1 Li at 2.31 Å and 1 Ga at 2.41 Å. A 6-fold site of Ga is empty, 1.21 Å from the Li and 1.13 Å from the S. A 4-fold site of O is empty, 2.70 Å from the Li and 1.52 Å from the S. The two empty sites are 2.01 Å apart. Those two atoms are 2.31 Å apart.", "relaxation_energy_eV": {"HSE06": 1.68, "DD-r²SCAN": 1.71, "HISS": 1.76, "r²SCAN": 1.61}, "phonon_energy_meV": {"HSE06": 24, "DD-r²SCAN": 25, "HISS": 25, "r²SCAN": 24}, "Huang_Rhys_factor": {"HSE06": 60.0, "DD-r²SCAN": 61.0, "HISS": 61.0, "r²SCAN": 59.0}}], "electron_capture": {"reaction": "Li_Ga–S_O(+3) + e⁻ → Li_Ga–S_O(+2)", "centre": "attractive", "energy_released_eV": {"HSE06": 2.44, "DD-r²SCAN": 3.02, "HISS": 3.03, "r²SCAN": 2.1}, "Marcus's_barrier_eV": {"HSE06": 0.07, "DD-r²SCAN": 0.2, "HISS": 0.18, "r²SCAN": 0.04}, "emitted_light_eV": {"HSE06": 0.76, "DD-r²SCAN": 1.31, "HISS": 1.27, "r²SCAN": 0.48}, "its_width_at_0_K_eV": {"HSE06": 0.42, "DD-r²SCAN": 0.43, "HISS": 0.43}, "absorbed_light_that_frees_the_carrier_eV": {"DD-r²SCAN": 4.94, "HISS": 4.99}, "doubts_on_the_cross_section": "With the coupling at Li_Ga–S_O(+3) instead, HSE06 gives 1.4e-17 cm². An attractive centre often captures much faster through its hydrogen-like states.", "direct_multiphonon_cross_section_at_300_K_cm²": {"HSE06": 4.5e-16, "DD-r²SCAN": 1e-19, "HISS": 2.2e-19, "r²SCAN": 9.2e-15}, "its_range_among_the_hybrids_in_decades": 3.7, "in_HSE06": {"coupling_eV_per_u½Å": 0.0089, "coupling_taken_at": "Li_Ga–S_O(+2)", "Sommerfeld_factor_at_300_K": 23.0, "coefficient_at_300_K_cm³_per_s": 1e-08, "cross_section_cm²": {"150 K": 4.7e-16, "450 K": 6.1e-16}, "its_activation_energy_near_300_K_eV": 0.01}}, "hole_capture": {"reaction": "Li_Ga–S_O(+2) + h⁺ → Li_Ga–S_O(+3)", "centre": "repulsive", "energy_released_eV": {"HSE06": 1.77, "DD-r²SCAN": 2.52, "HISS": 2.36, "r²SCAN": 0.92}, "barrier_on_the_curves_eV": {"HSE06": 0.0, "HISS": 0.04}, "Marcus's_barrier_eV": {"HSE06": 0.0, "DD-r²SCAN": 0.07, "HISS": 0.03, "r²SCAN": 0.07}, "emitted_light_eV": {"DD-r²SCAN": 0.6, "HISS": 0.4}, "its_width_at_0_K_eV": {"DD-r²SCAN": 0.47}, "absorbed_light_that_frees_the_carrier_eV": {"HSE06": 3.44, "DD-r²SCAN": 4.24, "HISS": 4.12, "r²SCAN": 2.54}, "doubts_on_the_cross_section": "A point charge overstates the repulsion of so heavy or weakly screened a carrier.", "direct_multiphonon_cross_section_at_300_K_cm²": {"HSE06": 1.7e-23, "DD-r²SCAN": "under 1e-24", "HISS": 4.3e-24, "r²SCAN": "under 1e-24"}, "in_HSE06": {"coupling_eV_per_u½Å": 0.0049, "coupling_taken_at": "Li_Ga–S_O(+3)", "Sommerfeld_factor_at_300_K": 2.8e-09, "coefficient_at_300_K_cm³_per_s": 1.1e-16, "cross_section_cm²": {"150 K": "under 1e-24", "450 K": 2.4e-22}, "its_activation_energy_near_300_K_eV": 0.18}}, "agreement_between_methods": {"the_level_lies": {"in the gap's lower half": "HSE06, DD-r²SCAN, HISS and r²SCAN"}, "the_lower_barrier_on_the_curves_is": {"the hole's": "HSE06, DD-r²SCAN and HISS", "neither, within 0.05 eV or both too high": "r²SCAN"}, "the_electron's_capture_is": {"inverted": "HSE06, DD-r²SCAN, HISS and r²SCAN"}, "the_hole's_capture_is": {"not inverted": "HSE06 and r²SCAN", "inverted": "DD-r²SCAN and HISS"}, "range_of_λ_among_the_hybrids_as_percent_of_its_mean": 7}, "atoms_in_HSE06": {"orbital_that_takes_the_carrier": "By Löwdin's projections at x = 0.43 and one k-point, which can make like atoms differ, it has 52% on S1 (mostly p), 14% on O1 (mostly p) and 14% on O2 (mostly p), and 0% on the half of the atoms that is furthest from the defect.", "bonds_and_near_distances_that_change_most_Å_from_+3_to_+2": ["Ga1–O9 2.018 → 3.030", "Ga1–S1 3.138 → 2.411", "Li1–S1 2.466 → 2.310", "Ga5–O9 2.033 → 1.932", "Ga4–O9 2.034 → 1.937", "Ga3–O11 1.790 → 1.852"], "columns": "atom | place at x = 0, in Å from the defect's middle | move to x = 1, in Å | moments at x = 0 and 1, in μB | Bader charges likewise", "nearest_atoms": ["Li1 | -2.42 0.00 1.05 | 0.06 0.00 0.01 | 0.02 0.00 | 0.88 0.88", "S1 | -0.55 0.00 -0.56 | -0.01 0.00 0.17 | 0.53 0.00 | 1.89 1.32", "Ga1 | 2.55 -0.01 -1.02 | -0.73 0.00 0.28 | 0.01 0.00 | 1.96 1.83", "O1 | -1.02 1.27 -1.26 | 0.04 0.04 0.07 | 0.15 0.00 | -1.34 -1.33", "O2 | -1.01 -1.27 -1.25 | 0.04 -0.03 0.07 | 0.15 0.00 | -1.34 -1.33", "O3 | -3.52 0.00 -0.32 | 0.01 0.01 0.03 | 0.00 0.00 | -1.36 -1.36", "O4 | 2.63 -1.55 -0.10 | -0.02 0.02 -0.08 | 0.00 0.00 | -1.33 -1.32", "O5 | 2.65 1.54 -0.09 | -0.02 -0.03 -0.08 | 0.00 0.00 | -1.33 -1.32", "O6 | 1.31 -0.01 -2.34 | 0.00 0.00 -0.13 | 0.05 0.00 | -1.30 -1.33", "O7 | -1.72 1.65 1.65 | 0.00 0.03 0.04 | 0.01 0.00 | -1.36 -1.36", "O8 | -1.71 -1.64 1.66 | -0.01 -0.04 0.04 | 0.01 0.00 | -1.36 -1.36", "O9 | 4.57 -0.01 -1.04 | 0.27 0.00 0.03 | 0.00 0.00 | -1.34 -1.34", "O10 | -3.94 0.00 2.47 | -0.01 -0.01 0.01 | 0.00 0.00 | -1.36 -1.36", "Ga2 | 0.08 1.69 2.40 | -0.01 0.00 0.02 | 0.00 0.00 | 2.02 2.01", "Ga3 | 4.54 0.00 -2.92 | -0.07 0.00 0.11 | 0.00 0.00 | 1.97 1.98", "Ga4 | 4.56 -1.59 0.24 | -0.01 0.06 -0.07 | 0.00 0.00 | 2.05 2.06", "Ga5 | 4.58 1.58 0.23 | -0.01 -0.07 -0.08 | 0.00 0.00 | 2.05 2.06", "O11 | 5.87 0.01 -4.12 | -0.04 0.00 0.05 | 0.00 0.00 | -1.33 -1.34"]}, "curves_in_HSE06": {"columns": "x | Q in u½Å | the cell's energy in eV above its own minimum, of Li_Ga–S_O(+3) | of Li_Ga–S_O(+2). Brackets mark a point that the curve leaves out, as one charge's electrons are changing their state there or before it, and a dash one that wasn't obtained.", "points": ["-0.49 | -3.57 | 2.682 | 5.009", "-0.40 | -2.90 | 1.465 | 3.657", "-0.29 | -2.12 | 0.637 | 2.645", "-0.21 | -1.55 | 0.294 | 2.149", "0.00 | 0.00 | 0.000 | 1.382", "0.14 | 1.05 | 0.072 | 1.097", "0.29 | 2.09 | 0.231 | 0.871", "0.43 | 3.14 | 0.424 | 0.654", "0.57 | 4.18 | 0.632 | 0.435", "0.71 | 5.23 | 0.862 | 0.228", "0.86 | 6.27 | 1.136 | 0.067", "1.00 | 7.32 | 1.486 | 0.000", "1.22 | 8.90 | 2.239 | 0.212", "1.35 | 9.90 | (2.885) | 0.635", "1.50 | 10.98 | – | 1.437", "1.64 | 12.02 | – | 2.644"]}, "host_crystal": {"primitive_cell_Å": ["0.0000 3.0398 0.0000", "-1.3888 0.0000 5.6410", "6.1283 -1.5199 0.0022"], "supercell_matrix": [[-2, -2, -1], [-4, 1, 0], [1, -1, -2]], "nearest_image_Å": 12.6, "means_over_directions_in_r²SCAN": {"optical_permittivity": 3.78, "static_permittivity": 11.0, "mean_longitudinal_optical_phonon_meV": 80}, "masses_of_one_band_and_valley_in_HSE06": {"electron": {"density_of_states": 0.27, "harmonic_mean": 0.27}, "hole": {"density_of_states": 3.7, "harmonic_mean": 3.6}}}, "notes_on_the_results": {"notes_with_values_in_HSE06_unless_they_name_another_method": ["In Li_Ga–S_O(+3), Li has left its site.", "In Li_Ga–S_O(+3), S has left its site.", "Li_Ga–S_O(+3) is never the lowest charge (a negative U), by at least 0.54 eV: +4 and +2 are equal at 2.30 eV from the valence band's edge, though their lowest states and its own aren't all on one kind of site.", "The search for starts, in HSE06 or r²SCAN, met a state a little under its own lowest Li_Ga–S_O(+3), at this charge or another, in which the host had rearranged further or another defect had formed. That state wasn't taken as a start.", "In Li_Ga–S_O(+2), Li has left its site.", "In Li_Ga–S_O(+2), S has left its site.", "In HSE06, DD-r²SCAN, HISS and r²SCAN an atom moves by over 0.6 Å, so one straight vibration describes the change only roughly."]}, "run_times": ["HSE06 relaxation and search for lower electronic states in our DFT code, 3 runs (170 atoms): 24 to 32 s each on one H100.", "HSE06 in our DFT code: both charges' relaxations, the points of both curves, and the searches for lower electronic states (170 atoms): 304 s on one H100.", "HSE06 relaxation of the perfect supercell, and band edges in the primitive cell, in our DFT code (170 atoms): 19 s on one H200.", "HSE06 electron–phonon couplings with the band edges in our DFT code (170 atoms): 165 s on one H100.", "DD-r²SCAN in our DFT code: both charges' relaxations, the points of both curves, and the searches for lower electronic states (170 atoms): 300 s on one H100.", "DD-r²SCAN relaxation of the perfect supercell, and band edges in the primitive cell, in our DFT code (170 atoms): 17 s on one H200.", "HISS in our DFT code: both charges' relaxations, the points of both curves, and the searches for lower electronic states (170 atoms): 346 s on one H100.", "HISS relaxation of the perfect supercell, and band edges in the primitive cell, in our DFT code (170 atoms): 51 s on one H200.", "r²SCAN in our DFT code: both charges' relaxations, the points of both curves, and the searches for lower electronic states (170 atoms): 1,077 s on 32 vCPUs (Intel Xeon 6975P-C).", "r²SCAN relaxation of the perfect supercell, and band edges in the primitive cell, in our DFT code (170 atoms): 20 s on 32 vCPUs (AMD EPYC)."]}